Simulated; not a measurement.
{"formula": "Cs2Sn3Sb2S10", "space_group": "P2_1/c", "property": "Mössbauer parameters", "of": {"nucleus": "121Sb"}, "method": {"name": "r²SCAN+rVV10", "program": "dft", "known_error": "In our tests its isomer shifts missed 16 measured ones by 0.5 mm/s on average, and its quadrupole couplings missed 83 measured ones of various elements, three of them Sb's, by 10% in the median."}, "notes": ["The parameters are for atoms at rest. Velocities are for the γ ray of 37.13 keV. The coupling is eQVzz, for the ground level's tabulated quadrupole moment Q of −543 mb (Stone, IAEA, INDC(NDS)-0833, 2021).", "The isomer shift is against InSb, from the density at the nucleus by a straight line that is fitted to the measured shifts of 16 sites. In our tests that line put InSb itself at +0.47 mm/s, and not at zero. How well it ranks similar crystals hasn't been tested.", "Spin–orbit coupling is left out, which can move the gradients at and beside Sn and Sb. In our tests it moved some heavy elements' by next to nothing, and Bi's in Bi₂Se₃ by over half.", "The remaining notes are on the crystal's structure and ground state.", "The gap in r²SCAN+rVV10 is typically 20 to 30% too narrow, by our tests."], "values": {"sites": {"Sb": {"isomer_shift_mm_per_s": -4.31, "quadrupole_coupling_mm_per_s": 11.8, "Vzz_1e21_V_per_m2": -26.9, "asymmetry": 0.35, "Vzz_axis": "at 50° to its shortest bond (to S)"}}}, "structure": {"cell": {"a": 7.009, "b": 13.501, "c": 12.037, "beta": 120.37}, "sites": [["Cs", "4e", 0.0345, 0.1634, 0.6514], ["Sn", "2a", 0, 0, 0], ["Sn", "4e", 0.3955, 0.0514, 0.344], ["Sb", "4e", 0.4934, 0.1461, 0.0934], ["S", "4e", 0.0038, 0.0617, 0.2037], ["S", "4e", 0.0962, 0.172, 0.958], ["S", "4e", 0.4269, 0.5271, 0.6346], ["S", "4e", 0.4292, 0.805, 0.6856], ["S", "4e", 0.4285, 0.1045, 0.5538]], "relaxed_in": "r²SCAN+rVV10", "starting_structure": "a calculated one from the Materials Project"}, "ground_state": {"method": "r²SCAN+rVV10", "program": "dft", "energy_above_hull_meV_per_atom": 0, "magnetic_order": "none"}, "notes_on_the_results": {"notes": ["By Löwdin's projections, Sb's valence shell holds 1.78 s and 2.43 p electrons, of which the p orbital along the axis of Vzz holds 0.99 electrons, and the two across it 0.72 each on average. These counts move charge from anions to cations, so they compare only between sites with like neighbours, and to about 0.03 electron. In our tests such counts followed large changes of a gradient, but not always those of about 10%. In a few test crystals an s electron was worth about −19 mm/s of shift, and a p electron +1."]}, "run_times": {"this_property": ["r²SCAN+rVV10 single point with electric field gradients (34 atoms, 54 k-points): 31 s on 16 vCPUs (AMD EPYC).", "r²SCAN+rVV10 single point (34 atoms, 54 k-points): 56 s on 16 vCPUs (Intel Xeon).", "Together these used 23 vCPU-minutes."]}}